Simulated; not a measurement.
{"formula": "Ti5NbCo4", "space_group": "P4/mmm", "property": "magnetic moments under pressure", "method": {"name": "r²SCAN, from cells of slightly less and more volume with the shape and atoms relaxed, at 0 K", "program": "dft", "known_error": "In our tests of r²SCAN on three strongly magnetic metals, the net moment's fall with pressure was within 12% of the measured one in two of them, but three times too small in YFe₂, and in 29 crystals whose d ln m/d ln V was 1 or more, another meta-GGA found no magnetic order in half, and typically differed by a factor of two in the rest."}, "notes": ["The remaining notes are on the crystal's structure and ground state.", "r²SCAN puts the magnetic metals Cr, Fe and Co too low in energy beside many of their compounds, so one that has been made can seem unstable, most of all where that element is among its competing phases.", "r²SCAN can give a metal moments that are too large, or that the real one lacks, and can choose the wrong order."], "structure": {"cell": {"a": 2.984, "c": 15.948}, "sites": [["Ti", "1a", 0, 0, 0], ["Ti", "2g", 0, 0, 0.1874], ["Ti", "2g", 0, 0, 0.3752], ["Nb", "1d", 0.5, 0.5, 0.5], ["Co", "2h", 0.5, 0.5, 0.0936], ["Co", "2h", 0.5, 0.5, 0.2824]], "relaxed_in": "r²SCAN", "starting_structure": "a calculated one from the Alexandria database"}, "values": {"log_moment_slope_with_log_volume": 1.93, "hydrostatic_bulk_modulus_GPa": 154}, "ground_state": {"method": "r²SCAN", "program": "dft", "energy_above_hull_meV_per_atom": 18, "magnetic_order": "ferromagnetic"}, "notes_on_the_results": {"notes": ["With 2% less and more volume (steps of 0.02 in ln V), and the shape and atoms relaxed, in the same magnetic order, the pressure changes by +3.21 and −2.96 GPa, which is a bulk modulus of 154 GPa. Each 1% of volume changes a by 0.30% and c by 0.40%.", "The integral of the spin density's size, which is 0.77 μB per atom, changes by −3.85% when squeezed and by +3.86% when stretched, so d ln m/d ln V is 1.93. The net moment changes by −0.020 and +0.018 μB per formula unit."]}, "run_times": {"this_property": ["r²SCAN relaxation in a fixed cell, 5 runs (10 atoms, 676 k-points, spin-polarised, 3 steps): 27 to 52 s each on 16 vCPUs, summing to 3.0 min."]}}